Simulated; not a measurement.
{"formula": "Mg14ZnFeO16", "space_group": "Pmmm", "property": "refractive index and optical absorption", "method": {"name": "r²SCAN+U by independent particles, moved to HSE06's gap, without excitons, local fields, phonons or spin–orbit coupling", "program": "dft", "known_error": "We have no test on magnets, and in our tests on 54 other crystals with direct gaps over 1.2 eV, it missed the refractive index measured below the gap by 3% on average."}, "notes": ["Those differ slightly, which adds to the error of any difference between the runs, and can by itself fail a check.", "In a magnet one shift for all transitions is crude, and those within an ion's own shell, which colour many such crystals, are missing.", "But for a few atoms, the crystal's cell is nearly 16 copies of a smaller one. The smaller cell's bands and phonon branches are folded into this one's zone, so a gap may be direct, or a state or mode lie at Γ, only by that folding.", "The onsets share the error of HSE06's gap. In our tests on 44 magnetic insulators of 3d metals, HSE06 missed the measured gap, mostly an edge of absorption, by 0.7 eV on average, and was usually too wide.", "The remaining notes are on the crystal's structure and ground state.", "In our tests on oxides, the gap in r²SCAN with a U missed measured ones by 0.5 eV on average, and was about as often too wide as too narrow.", "r²SCAN+U can choose the wrong magnetic order, or give one to a crystal that really has none."], "caution": "The crystal's structure or ground state is in some doubt; see the notes after the results.", "values": {"refractive_index_at_long_wavelengths": 1.76, "electronic_permittivity": 3.11, "refractive_index_at_589_nm": 1.79, "refractive_index_at_589_nm_by_polarisation": {"along a": 1.79, "along b": 1.79, "along c": 1.78}, "birefringence_at_long_wavelengths": 0.013, "birefringence_at_589_nm": 0.015, "abbe_number": 48, "onset_of_direct_absorption_at_1_per_μm_eV": 4.94, "onset_above_band_gap_eV": 1.39, "onset_of_direct_absorption_at_10_per_μm_eV": 5.65, "direct_absorption_at_589_nm_per_μm": 0, "efficiency_of_an_ideal_solar_cell_0.5_μm_thick_by_direct_absorption_percent": 0.0}, "structure": {"cell": {"a": 4.205, "b": 8.451, "c": 8.458}, "sites": [["Mg", "1a", 0, 0, 0], ["Mg", "1e", 0, 0.5, 0], ["Mg", "2o", 0.5, 0.2495, 0], ["Mg", "2p", 0.5, 0.2471, 0.5], ["Mg", "2s", 0.5, 0, 0.2496], ["Mg", "2t", 0.5, 0.5, 0.2474], ["Mg", "4u", 0, 0.2499, 0.25], ["Zn", "1c", 0, 0, 0.5], ["Fe", "1g", 0, 0.5, 0.5], ["O", "1b", 0.5, 0, 0], ["O", "1d", 0.5, 0, 0.5], ["O", "1f", 0.5, 0.5, 0], ["O", "1h", 0.5, 0.5, 0.5], ["O", "2m", 0, 0.2496, 0], ["O", "2n", 0, 0.2462, 0.5], ["O", "2q", 0, 0, 0.2456], ["O", "2r", 0, 0.5, 0.2438], ["O", "4v", 0.5, 0.2503, 0.251]], "relaxed_in": "r²SCAN+U (U = 2.5 eV on Fe)", "starting_structure": "a calculated one from the Materials Project"}, "ground_state": {"method": "r²SCAN+U", "program": "dft", "energy_above_hull_meV_per_atom": 10, "magnetic_order": "antiferromagnetic"}, "notes_on_the_results": {"notes": ["Every transition is moved up by 0.39 eV, which makes the least direct gap 3.57 eV, as in HSE06. That is also its band gap, to within 0.02 eV.", "The transition across r²SCAN+U's least direct gap is forbidden or nearly so: its Kane energy 2|p|²/m is under 0.01 eV. The first transition at that point whose mean Kane energy is 1 eV or more lies 2.00 eV higher.", "Direct absorption that is under 1 per μm, but can still matter in a thick piece, begins at the least direct gap of 3.57 eV.", "The polarisations' onsets lie close together: their spread, from where one reaches 1 per μm to where all do, is 0.05 eV.", "Up to 11 eV, the mean ε₂, smoothed, has a peak of 2.9 at 10.3 eV.", "The remaining notes are on the crystal's structure and ground state.", "The lowest calculated mixture of competing phases rests on the fitted energy of Fe, with which that metal's compounds are usually off by 0.1 eV for each of its atoms, and seldom by over 0.3. Alloys and other metal-rich compounds of Fe are left out in r²SCAN+U, and one of them might lower the mixture.", "The electrons with a U may settle in several states, and the search for others didn't end, so a lower one may have been missed."]}, "run_times": {"this_property": ["HSE06 single point with band energies (64 atoms, 8 k-points, bands at 5 k-points, spin-polarised): 79 s on 32 vCPUs (AMD EPYC).", "PBEsol+U single point, 2 runs (64 atoms, 4 k-points, spin-polarised): 33 to 40 s each on 4 vCPUs (AMD EPYC).", "PBEsol+U search for the lowest filling of the orbitals (64 atoms, 4 k-points, spin-polarised, light settings): 53 s on 16 vCPUs (AMD EPYC).", "HSE06 single point with band energies (64 atoms, 8 k-points, bands at 5 k-points, spin-polarised): 8.6 min on 32 vCPUs (AMD EPYC).", "r²SCAN+U single point with independent-particle optics, 2 runs (64 atoms, 96 k-points, spin-polarised): 2.5 min (1 k-point for the optics, 98 empty bands) and 86 min (159 empty bands) on 16 vCPUs (AMD EPYC).", "Together these used 29 vCPU-hours."]}}